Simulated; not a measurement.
{"formula": "Ca3HfZr2N6", "space_group": "C2/m", "property": "point defect", "of": {"defect": "Zr on Hf's site"}, "method": {"name": "DD-RSH-CAM supercell at one k-point, with the atoms held where r²SCAN left them after a search in PBEsol, and corrected for its size", "program": "VASP 6.6.1, with our DFT code for the band gap and the permittivities, and pydefect 0.10.1 for the correction"}, "notes": ["Charges from +2 to −2 were calculated, in a supercell of 72 atoms whose images lie 9.9 Å apart. There, at one mean-value k-point, away from Γ, VASP relaxed 16 defect structures with PBEsol, and then, with r²SCAN, the best at each charge that the defect held. A relaxation stops, often at its first step in the second functional, once it is predicted to gain under 4 meV more in the first or 8 meV in the second, and that gain is counted. One that runs out of steps may have up to 50 meV left. The size correction (after Kumagai and Oba) uses a static permittivity of 29 to 93 by axis.", "Where Zr has a partly filled d or f shell, its levels are less sure, since its structures and spins come from semilocal functionals, and a hybrid too can misplace such a shell.", "An electron that might trap itself beside it wasn't sought. Only the nearest neighbours are listed, so longer bonds may be left out."], "values": {"host_band_gap_eV": 1.54, "stable_charges": [0], "transition_levels": []}, "structure": {"cell": {"a": 14.691, "b": 3.3, "c": 6.767, "beta": 105.31}, "sites": [["Ca", "2a", 0, 0, 0], ["Ca", "4i", 0.3335, 0, 0.6664], ["Hf", "2c", 0, 0, 0.5], ["Zr", "4i", 0.3337, 0, 0.1672], ["N", "4i", 0.1578, 0, 0.6016], ["N", "4i", 0.1744, 0, 0.0638], ["N", "4i", 0.4927, 0, 0.2718]], "relaxed_in": "r²SCAN", "starting_structure": "a calculated one from the Alexandria database"}, "ground_state": {"method": "r²SCAN", "program": "our DFT code", "energy_above_hull_meV_per_atom": 1, "magnetic_order": "none"}, "notes_on_the_results": {"notes": ["VASP then ran DD-RSH-CAM on one of the defect's structures and on the perfect cell, with the atoms held. Those are the states that were stable in r²SCAN or might become so, with any other spin that lay lowest in PBEsol but that neither of the two could hold, and the hybrid hasn't tested any other charge. The valence-band top is the perfect cell's highest level, moved by r²SCAN's step from its k-point to the true top, and the gap of 1.5 eV is DD-RSH-CAM's by our DFT code. These values leave out spin–orbit coupling, which narrows the ground state's gap by 0.02 eV. DD-RSH-CAM's share of exact exchange falls from 100% at short range to 12% at long range, which is the inverse of the crystal's electronic permittivity, and is half way between at 0.3 Å. Where a band edge is made of d levels whose shell isn't full, DD-RSH-CAM's gap can be far too wide: by 1 to 3 eV in the monoxides from MnO to NiO (Liu et al., 2020, J. Phys.: Condens. Matter 32, 015502). In our tests it is 0.7 eV too wide in TiO₂, whose shell is empty, and in LiCoO₂, whose cobalt has no moment, it is 6.5 eV where HSE06 gives 4.2.", "The defect is neutral at every Fermi level, with no level found in the gap. No positive state was found to be stable in the gap. No negative state was found to be stable in the gap.", "Counting from the valence-band top, the study from r²SCAN's energies, in HSE06's gap of 1.4 eV, has no level in the gap.", "At a charge of 0, it has 6 N at 2.25 Å, where Hf had 6 N at 2.24 Å.", "The remaining notes are on the crystal's structure and ground state.", "At its size, the gap in r²SCAN is typically 20 to 40% too narrow, by our tests, and can be under half the real one."], "on_the_method": {"known_error": "This sort of defect wasn't checked systematically, but donors' levels deeper than 0.1 eV were 0.4 eV from measured ones on average, and anion vacancies' 0.2 eV."}}, "run_times": {"this_property": ["Our DFT code, r²SCAN DFPT permittivity and Born charges with their ground state (12 atoms, 160 k-points, further k-points of its own for the field's response): 66 s on 16 vCPUs (AMD EPYC).", "Our DFT code, RPA@r²SCAN dielectric matrix at one q-point with its ground state (12 atoms, 6 k-points, 660 empty bands, 150 eV screening cutoff): 10 s on 16 vCPUs (Intel Xeon).", "Our DFT code, DD-RSH-CAM single point (12 atoms, 96 k-points): 67 min on 16 vCPUs (Intel Xeon).", "Our DFT code, DD-RSH-CAM's screened stand-in single point with band energies (12 atoms, 96 k-points, bands at 2 k-points): 70 min on 16 vCPUs (Intel Xeon).", "Our DFT code, r²SCAN single point (12 atoms, 64 k-points): 11 s on 4 vCPUs (AMD EPYC).", "Our DFT code, HSE06 single point with band energies (12 atoms, 96 k-points, bands at 2 k-points): 52 min on 16 vCPUs (AMD EPYC).", "Our DFT code, r²SCAN single point with band energies (12 atoms, 135 k-points, bands at 4 k-points): 20 s on 4 vCPUs (Intel Xeon).", "Our DFT code, r²SCAN DFPT Γ-point phonons, permittivity and Born charges with their ground state (12 atoms, 160 k-points, further k-points of its own for the field's response): 89 s on 16 vCPUs (AMD EPYC).", "pydefect, finite-size charge corrections, 16 runs: 2 to 3 s each on 4 vCPUs, summing to 37 s.", "Its runs, timed or not, include those on the perfect crystal, and the semilocal search for the defect's structures."]}}